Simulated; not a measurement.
{"formula": "BaPtGe3", "space_group": "I4mm", "property": "surface energy and work function", "of": {"face": "(1 0 1)", "terminations": ["Ba, with Ge at 1.03 Å and Pt at 1.47 Å beneath it as cut", "Ge, with Ge at 0.61 Å and Pt at 1.65 Å beneath it as cut"]}, "method": {"name": "r²SCAN on a slab", "program": "dft", "known_error": "In our r²SCAN tests, work functions were 0.2 eV too low on average and up to 0.7 (37 faces of 16 crystals), and five elements' mean surface energies within 21% of measurement; compounds' are untested."}, "notes": ["The surface stress is rough: in our test on one face of a metal, it went from 0.8 to 1.9 N/m with the mesh and the thickness.", "The cut breaks 23.2 Ba–Ge (3.40 to 3.48 Å), 7.7 Ba–Pt (3.59 Å), 3.9 Ge–Ge (2.74 Å) and 3.9 Pt–Ge (2.54 Å) bonds per nm², for the two new faces together.", "The slab's two sides differ, so its energy and stress are their means, and any pair of numbers is in the order of the terminations.", "The slab is bare and stoichiometric. A learned potential (PET-OMat) chose its cut and starting positions, from which r²SCAN relaxed it, with its middle held. A reconstruction may have been missed, and no other thickness was tried.", "The values leave out spin–orbit coupling."], "values": {"mean_surface_energy_J_per_m2": 0.92, "work_function_eV": [1.66, 4.64], "mean_tensile_surface_stress_averaged_over_directions_N_per_m": 1.4, "outer_atoms_move_out_from_slab_middle_A": [{"Ba": -0.13}, {"Ge": -0.06}]}, "structure": {"cell": {"a": 4.588, "c": 10.292}, "sites": [["Ba", "2a", 0, 0, 0], ["Pt", "2a", 0, 0, 0.3507], ["Ge", "2a", 0, 0, 0.5993], ["Ge", "4b", 0, 0.5, 0.2453]], "relaxed_in": "r²SCAN", "starting_structure": "a measured one from the Crystallography Open Database", "slab": {"atoms": 20, "thickness_A": 16.8, "surface_cell": {"a": 4.59, "b": 6.08, "gamma": 112.2}}}, "ground_state": {"method": "r²SCAN", "program": "dft", "energy_above_hull_meV_per_atom": 0, "magnetic_order": "none"}, "notes_on_the_results": {"notes": ["Another cut of this face gives 0.86 J/m², as the mean of its two sides."]}, "run_times": {"this_property": ["The learned potential PET-OMat, first guess at the structure, which DFT may not use (5 atoms): 11 s on 4 vCPUs (AMD EPYC).", "The learned potential PET-OMat, screening and relaxations of candidate slabs, 3 runs (at most 112 atoms): from 27 s (1 face) to 2.1 min (12 faces) on 16 vCPUs (AMD EPYC), summing to 3.0 min.", "r²SCAN relaxation in a fixed cell, 5 runs (cell with vacuum): from 15 s (15 atoms, 64 k-points, 4 steps) to 2.3 min (40 atoms, 30 k-points, 5 steps) on 16 vCPUs (AMD EPYC), summing to 5.3 min.", "r²SCAN single point, 7 runs: from 34 s (5 atoms, 2,088 k-points) to 2.5 min (40 atoms, 63 k-points, cell with vacuum) on 16 vCPUs (AMD EPYC), summing to 7.8 min.", "r²SCAN single point, 3 runs: from 57 s (15 atoms, 144 k-points, cell with vacuum) to 99 s (5 atoms, 2,304 k-points) on 4 vCPUs (AMD EPYC), summing to 3.9 min.", "Together these used 4.6 vCPU-hours.", "These runs were for 5 cuts of its faces together."]}}